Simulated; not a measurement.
{"formula": "Ag2SnTe2Se", "space_group": "Cmc2_1", "property": "point defect", "of": {"defect": "Se on Te's site"}, "method": {"name": "r²SCAN+rVV10 supercell at one k-point, searched from several starting structures in PBEsol, corrected for its size, and set against HSE06's band edges", "program": "VASP 6.6.1, with our DFT code for the band edges and the permittivity, and pydefect 0.10.1 for the correction"}, "notes": ["An electron that might trap itself beside it wasn't sought. Only the nearest neighbours are listed, so longer bonds may be left out.", "The remaining notes are on the crystal's structure and ground state.", "The ground state's two gaps alone don't show whether spin–orbit coupling has inverted the bands.", "r²SCAN+rVV10 puts Cu's and Ag's filled d levels too high, so such a compound's gap is typically 0.6 to 1.1 eV too narrow, and can close."], "caution": "Some of these results are doubtful; see the notes after them.", "values": {"host_band_gap_eV": 0.54, "stable_charges": [0], "transition_levels": [], "formation_energy_with_fermi_level_at_valence_band_top_eV": {"0": 0.05}, "formation_energy_with_fermi_level_in_mid_gap_eV": 0.05, "growth_for_these_energies": {"favours_the_defect": "most", "chemical_potentials_from_elements_at_0_K_eV": {"Se": -0.31, "Te": 0.0}, "in_equilibrium_with": ["the phases into which the crystal would decompose, in its place", "elemental Te", "solid Ag₂Te from the Materials Project", "solid SnSe₂ from the Materials Project", "solid AgSnTe₂ (structure by analogy)"]}}, "structure": {"cell": {"a": 13.449, "b": 7.629, "c": 7.246}, "sites": [["Ag", "8b", 0.1559, 0.1683, 0], ["Sn", "4a", 0, 0.3402, 0.494], ["Te", "8b", 0.1681, 0.1746, 0.379], ["Se", "4a", 0, 0.3385, 0.8631]], "relaxed_in": "r²SCAN+rVV10", "starting_structure": "a calculated one from the Alexandria database"}, "ground_state": {"method": "r²SCAN+rVV10", "program": "our DFT code", "energy_above_hull_meV_per_atom": 58, "magnetic_order": "none"}, "notes_on_the_results": {"notes": ["Charges from +2 to −2 were calculated, in a supercell of 48 atoms whose images lie 10.5 Å apart. There, at one mean-value k-point, away from Γ, VASP relaxed 15 defect structures with PBEsol, and then, with r²SCAN+rVV10, the best at each charge that the defect held. A relaxation stops, often at its first step in the second functional, once it is predicted to gain under 4 meV more in the first or 8 meV in the second, and that gain is counted. One that runs out of steps may have up to 50 meV left. The size correction (after Kumagai and Oba) uses a static permittivity of 12.0 to 14.3 by axis, from our DFT code's perturbation theory with r²SCAN. That functional gives this crystal a direct gap of only 0.20 eV, so the permittivity is a rough one, from a coarse k-mesh that avoids the points of high symmetry.", "Aligned by the mean electrostatic potential, HSE06's valence-band top lies 0.27 eV below r²SCAN+rVV10's, and its conduction-band bottom 0.11 eV above r²SCAN+rVV10's, whose gap is 0.15 eV with the supercell's settings. These values leave out spin–orbit coupling, which narrows the ground state's gap by 0.09 eV. Unless it is said below, a deep level stays put while those edges move, so its depth changes by that edge's shift.", "The defect is neutral at every Fermi level, with no level in the gap.", "At a charge of 0, it has 1 Sn at 2.53 Å and 3 Ag at 2.62 to 2.69 Å, where Te had 1 Sn at 2.72 Å and 3 Ag at 2.75 to 2.79 Å.", "These energies put the crystal 58 meV per atom above its competing phases of other formulas, so it is taken as level with them, which narrows the chemical potentials' range or fixes them.", "With the Fermi level at the valence-band top, the formation energy is 2.31 eV at a charge of −2. By these runs that charge is never stable, and in a larger cell the defect may not keep it.", "No growth is in equilibrium with so unstable a crystal. Its own atoms' chemical potentials are on average 0.06 eV higher than those that are used, and one element's may be many times that, which would shift the formation energies, but not the levels."], "on_the_method": {"known_error": "This sort of defect wasn't checked systematically, but donors' levels deeper than 0.1 eV were 0.4 eV from measured ones on average, and anion vacancies' 0.6 eV; formation energies were 0.5 eV off for Schottky and Frenkel pairs, nearly all in halides, and a like calculation of neutral oxygen vacancies was 0.8 eV off."}}, "run_times": {"this_property": ["Our DFT code, r²SCAN single point, 2 runs (12 atoms): 32 s (36 k-points) and 43 s (5×5×5 k-mesh) on 4 vCPUs (Intel Xeon).", "Our DFT code, r²SCAN single point with band energies, 2 runs (12 atoms, 72 k-points): 37 s (bands at 11 k-points) and 3.5 min (bands at 76 k-points) on 4 vCPUs.", "Our DFT code, HSE06 single point with band energies, 2 runs (12 atoms, 48 k-points): 4.6 min (bands at 2 k-points) and 5.1 min (bands at 4 k-points) on 16 vCPUs (AMD EPYC).", "Our DFT code, HSE06 single point (12 atoms, 48 k-points): 3.4 min on 16 vCPUs (AMD EPYC).", "Our DFT code, r²SCAN single point with band energies (12 atoms, 64 k-points, bands at 4 k-points): 21 s on 4 vCPUs (AMD EPYC).", "Our DFT code, r²SCAN DFPT permittivity and Born charges with their ground state (12 atoms, 3×3×3 k-mesh): 3.4 min on 16 vCPUs (AMD EPYC).", "Our DFT code, r²SCAN DFPT Γ-point phonons with their ground state (12 atoms, 3×3×3 k-mesh): 40 min on 16 vCPUs (AMD EPYC).", "pydefect, finite-size charge corrections, 13 runs: 2 to 3 s each on 4 vCPUs (AMD EPYC), summing to 30 s.", "Its runs, timed or not, include those on the perfect crystal, and any on an element, but not those behind its hull of competing phases."]}}